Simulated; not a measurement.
{"formula": "Pb2(SeO4)F2", "space_group": "C2/c", "property": "large polarons", "method": {"name": "r²SCAN, by Fröhlich's model and Feynman's solution of it, from the band masses, the Born charges and the vibrations at Γ", "program": "dft", "known_error": "In our tests on six simple semiconductors and halides, the electrons' coupling lay within 20% of the value that follows from measurements in five (listed by Devreese, arXiv:cond-mat/0004497) and was half of it in CuCl (whose measured phonon we took from memory), and holes, edges of d or f bands and compounds of Pb, Bi or Po weren't tested."}, "notes": ["Spin–orbit coupling is left out. Where an edge is made of the levels of Pb or Se, other than s levels, it can change that carrier's mass severalfold, and the other values change with the mass.", "Masses are in electron masses, at the polar phonons' energy from each band edge, and α is the Fröhlich coupling. The model leaves out short-range forces, which can trap a carrier whatever its α.", "Here k is in the reciprocal vectors of the cell that is given.", "The remaining notes are on the crystal's structure and ground state.", "The gap in r²SCAN is typically 20 to 30% too narrow, by our tests.", "With spin–orbit coupling a gap in r²SCAN is usually too narrow, so it needn't be nearer the real one than the gap without."], "values": {"electron_frohlich_coupling": 5.33, "electron_polaron_binding_meV": 205, "electron_polaron_mass_m_e": null, "hole_frohlich_coupling": 6.41, "hole_polaron_binding_meV": null, "hole_polaron_mass_m_e": null, "mean_longitudinal_polar_phonon_meV": 35}, "structure": {"cell": {"a": 14.172, "b": 4.613, "c": 8.825, "beta": 108.74}, "sites": [["Pb", "8f", 0.1606, 0.0108, 0.0781], ["Se", "4e", 0, 0.4592, 0.25], ["O", "8f", 0.0072, 0.2448, 0.4043], ["O", "8f", 0.1016, 0.3431, 0.7922], ["F", "8f", 0.2472, 0.4508, 0.6198]], "relaxed_in": "r²SCAN", "starting_structure": "a calculated one from the Open Quantum Materials Database"}, "ground_state": {"method": "r²SCAN", "program": "dft", "energy_above_hull_meV_per_atom": 0, "magnetic_order": "none"}, "notes_on_the_results": {"notes": ["ε∞ is 3.76 and ε₀ is 28.1, and 1/ε∞ − 1/ε₀, as a mean over directions, is 0.229. The longitudinal polar modes that screen most lie between 16 and 106 meV. One mean stands for them only roughly.", "Electrons, at the zone-boundary point k = (1, 0, 0): the conductivity mass is 1.1, and α uses ⟨√m⟩² = 1.3. Summed over the polar modes, α is 5.33, and with a mean phonon of 35 meV the length √(ħ/2mω) is 9.2 Å. The polaron is bound by 205 meV, and its mass is 6.8. With the band's anisotropy, the coupling adds to the polaron's mass, to first order, as α = 6.36 would in a round band. By direction and band, the masses run from about 0.64 to 5.2 or more, so one mass stands for them only roughly. The polaron's mass counts as no value, since at so strong a coupling it rises steeply with any error in α, and the carrier may trap itself.", "Holes, at the zone-boundary point k = (0.5, 0.5, 0): the conductivity mass is 1.3, and α uses ⟨√m⟩² = 1.9. Summed over the polar modes, α is 6.41, and with a mean phonon of 35 meV the length √(ħ/2mω) is 7.6 Å. The polaron is bound by 256 meV, and its mass is 48. With the band's anisotropy, the coupling adds to the polaron's mass, to first order, as α = 9.33 would in a round band. By direction and band, the masses run from about 0.66 to 67 or more, so one mass stands for them only roughly. The polaron's binding and mass count as no value, since so strongly coupled a carrier may well trap itself and hop, which a large polaron's model doesn't describe.", "Each band within 0.12 eV of an edge is calculated out to 0.4 Å⁻¹ from it, and interpolated smoothly between the calculated directions. The conductivity mass is from the carriers' mean squared speed in those bands, by Boltzmann's weights. Their kT is set to two fifths of the phonons' energy, so that a parabolic band's current would be carried at that energy.", "For the coupling and the range of masses, a band is taken as a parabola in each direction, which understates α and the polaron's mass where it flattens further out. Where it doesn't reach the phonons' energy, the parabola is fitted where it comes nearest to that, and is rough. In the coupling, a split-off band counts by its Boltzmann factor at 300 K, or is left out if it's over 0.04 eV away and flat in some direction. A polaron's mass is the conductivity mass times the factor that Feynman's whole solution gives for the ellipsoid that best fits its band."]}, "run_times": {"this_property": ["r²SCAN DFPT Γ-point phonons, permittivity and Born charges with their ground state (18 atoms, 36 k-points, further k-points of its own for the field's response): 34 s on 16 vCPUs (AMD EPYC).", "r²SCAN single point with band energies, 2 runs (18 atoms, 36 k-points): 9 s (bands at 189 k-points) and 10 s (bands at 105 k-points) on 16 vCPUs (AMD EPYC).", "Together these used 14 vCPU-minutes."]}}